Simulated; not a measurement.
{"formula": "Li6Si2O7", "space_group": "P-42_1m", "property": "shifts of the vibrations at Γ with pressure", "method": {"name": "harmonic modes at Γ, from force constants by perturbation theory in r²SCAN, in cells with 2% less and more volume, with the shape and atoms relaxed", "program": "The DFT code, with our own scripts for the modes and their slopes", "known_error": "In our tests on 14 insulators without moments, half of 62 measured slopes, all under 10 cm⁻¹ per GPa, were met within 0.4, and nine in ten within 1.1."}, "notes": ["A Grüneisen parameter is −d ln ν/d ln V, and a slope is that times the frequency over the bulk modulus, both at zero pressure and 0 K.", "In our tests, two codes' Grüneisen parameters differed by up to 0.15 for lines above 170 cm⁻¹, and mostly by up to 0.4 for those from 90 to 150, and none under 90 was compared. For a line near 90 cm⁻¹ that pressure softens fast, they were −5.9 and −4.4.", "Polar modes are taken at their transverse frequencies.", "The remaining notes are on the crystal's structure and ground state.", "The gap in r²SCAN is typically 20 to 30% too narrow, by our tests."], "structure": {"cell": {"a": 7.693, "c": 4.83}, "sites": [["Li", "4e", 0.1109, 0.6109, 0.1854], ["Li", "8f", 0.0827, 0.136, 0.2036], ["Si", "4e", 0.3558, 0.8558, 0.3212], ["O", "2c", 0, 0.5, 0.8157], ["O", "4e", 0.3692, 0.8692, 0.656], ["O", "8f", 0.0985, 0.1635, 0.7897]], "relaxed_in": "r²SCAN", "starting_structure": "a measured one from the Crystallography Open Database"}, "values": {"highest_mode_slope_cm-1_per_GPa": 6.5, "highest_mode_gruneisen_parameter": 0.52, "least_gruneisen_parameter_of_modes_from_50_cm-1": 0.31, "modes": [{"frequency_cm-1": 132, "symmetry": "E", "allowed_in": "Raman and infrared", "gruneisen_parameter": 0.9, "slope_cm-1_per_GPa": 1.4, "kinetic_energy_and_motion": "O 86%; bends Si₂O₇ groups"}, {"frequency_cm-1": 156, "symmetry": "E", "allowed_in": "Raman and infrared", "gruneisen_parameter": 0.9, "slope_cm-1_per_GPa": 1.6, "kinetic_energy_and_motion": "O 69%, Si 16%; turns Si₂O₇ groups"}, {"frequency_cm-1": 179, "symmetry": "A2", "allowed_in": "neither Raman nor infrared", "gruneisen_parameter": 1.69, "slope_cm-1_per_GPa": 3.5, "kinetic_energy_and_motion": "O 70%, Li 20%; turns Si₂O₇ groups"}, {"frequency_cm-1": 181, "symmetry": "A1", "allowed_in": "Raman", "gruneisen_parameter": 0.65, "slope_cm-1_per_GPa": 1.4, "kinetic_energy_and_motion": "O 53%, Si 35%; shifts Si₂O₇ groups"}, {"frequency_cm-1": 196, "symmetry": "E", "allowed_in": "Raman and infrared", "gruneisen_parameter": 2.41, "slope_cm-1_per_GPa": 5.5, "kinetic_energy_and_motion": "O 50%, Li 34%, Si 16%"}, {"frequency_cm-1": 212, "symmetry": "B1", "allowed_in": "Raman", "gruneisen_parameter": 1.67, "slope_cm-1_per_GPa": 4.1, "kinetic_energy_and_motion": "O 57%, Li 25%, Si 18%; turns Si₂O₇ groups"}, {"frequency_cm-1": 219, "symmetry": "E", "allowed_in": "Raman and infrared", "gruneisen_parameter": 3.42, "slope_cm-1_per_GPa": 8.7, "kinetic_energy_and_motion": "Li 63%, O 32%"}, {"frequency_cm-1": 232, "symmetry": "B1", "allowed_in": "Raman", "gruneisen_parameter": 1.08, "slope_cm-1_per_GPa": 2.9, "kinetic_energy_and_motion": "O 82%, Li 18%; bends Si₂O₇ groups"}, {"frequency_cm-1": 236, "symmetry": "E", "allowed_in": "Raman and infrared", "gruneisen_parameter": 0.41, "slope_cm-1_per_GPa": 1.1, "kinetic_energy_and_motion": "O 63%, Li 21%, Si 16%"}, {"frequency_cm-1": 246, "symmetry": "A1", "allowed_in": "Raman", "gruneisen_parameter": 0.93, "slope_cm-1_per_GPa": 2.6, "kinetic_energy_and_motion": "O 60%, Li 31%; bends Si₂O₇ groups"}, {"frequency_cm-1": 255, "symmetry": "B1", "allowed_in": "Raman", "gruneisen_parameter": 0.31, "slope_cm-1_per_GPa": 0.9, "kinetic_energy_and_motion": "O 46%, Li 42%"}, {"frequency_cm-1": 260, "symmetry": "A2", "allowed_in": "neither Raman nor infrared", "gruneisen_parameter": 1.59, "slope_cm-1_per_GPa": 4.8, "kinetic_energy_and_motion": "O 87%; bends Si₂O₇ groups"}, {"frequency_cm-1": 273, "symmetry": "E", "allowed_in": "Raman and infrared", "gruneisen_parameter": 2.06, "slope_cm-1_per_GPa": 6.5, "kinetic_energy_and_motion": "Li 84%"}, {"frequency_cm-1": 283, "symmetry": "B2", "allowed_in": "Raman and infrared", "gruneisen_parameter": 1.22, "slope_cm-1_per_GPa": 4.0, "kinetic_energy_and_motion": "Li 57%, O 37%"}, {"frequency_cm-1": 290, "symmetry": "E", "allowed_in": "Raman and infrared", "gruneisen_parameter": 1.08, "slope_cm-1_per_GPa": 3.6, "kinetic_energy_and_motion": "Li 62%, O 34%"}, {"frequency_cm-1": 291, "symmetry": "B1", "allowed_in": "Raman", "gruneisen_parameter": 0.78, "slope_cm-1_per_GPa": 2.6, "kinetic_energy_and_motion": "Li 79%, O 19%"}, {"frequency_cm-1": 295, "symmetry": "A1", "allowed_in": "Raman", "gruneisen_parameter": 1.36, "slope_cm-1_per_GPa": 4.6, "kinetic_energy_and_motion": "O 50%, Li 41%"}, {"frequency_cm-1": 307, "symmetry": "B2", "allowed_in": "Raman and infrared", "gruneisen_parameter": 1.17, "slope_cm-1_per_GPa": 4.2, "kinetic_energy_and_motion": "O 54%, Li 41%; bends Si₂O₇ groups"}, {"frequency_cm-1": 310, "symmetry": "E", "allowed_in": "Raman and infrared", "gruneisen_parameter": 1.15, "slope_cm-1_per_GPa": 4.2, "kinetic_energy_and_motion": "Li 80%, O 19%"}, {"frequency_cm-1": 330, "symmetry": "B2", "allowed_in": "Raman and infrared", "gruneisen_parameter": 0.9, "slope_cm-1_per_GPa": 3.5, "kinetic_energy_and_motion": "Li 54%, O 38%"}, {"frequency_cm-1": 330, "symmetry": "E", "allowed_in": "Raman and infrared", "gruneisen_parameter": 1.28, "slope_cm-1_per_GPa": 4.9, "kinetic_energy_and_motion": "Li 54%, O 35%"}, {"frequency_cm-1": 334, "symmetry": "A2", "allowed_in": "neither Raman nor infrared", "gruneisen_parameter": 1.29, "slope_cm-1_per_GPa": 5.0, "kinetic_energy_and_motion": "O 56%, Li 24%, Si 19%"}, {"frequency_cm-1": 339, "symmetry": "A2", "allowed_in": "neither Raman nor infrared", "gruneisen_parameter": 0.82, "slope_cm-1_per_GPa": 3.2, "kinetic_energy_and_motion": "Li 62%, O 30%"}, {"frequency_cm-1": 339, "symmetry": "A1", "allowed_in": "Raman", "gruneisen_parameter": 1.28, "slope_cm-1_per_GPa": 5.0, "kinetic_energy_and_motion": "Li 51%, O 49%"}, {"frequency_cm-1": 344, "symmetry": "E", "allowed_in": "Raman and infrared", "gruneisen_parameter": 0.57, "slope_cm-1_per_GPa": 2.3, "kinetic_energy_and_motion": "O 53%, Li 44%"}, {"frequency_cm-1": 366, "symmetry": "B1", "allowed_in": "Raman", "gruneisen_parameter": 1.26, "slope_cm-1_per_GPa": 5.4, "kinetic_energy_and_motion": "O 57%, Li 43%"}, {"frequency_cm-1": 376, "symmetry": "B2", "allowed_in": "Raman and infrared", "gruneisen_parameter": 1.04, "slope_cm-1_per_GPa": 4.5, "kinetic_energy_and_motion": "O 54%, Li 33%"}, {"frequency_cm-1": 382, "symmetry": "A2", "allowed_in": "neither Raman nor infrared", "gruneisen_parameter": 1.07, "slope_cm-1_per_GPa": 4.7, "kinetic_energy_and_motion": "Li 88%"}, {"frequency_cm-1": 393, "symmetry": "A1", "allowed_in": "Raman", "gruneisen_parameter": 1.05, "slope_cm-1_per_GPa": 4.8, "kinetic_energy_and_motion": "Li 82%"}, {"frequency_cm-1": 400, "symmetry": "A1", "allowed_in": "Raman", "gruneisen_parameter": 0.89, "slope_cm-1_per_GPa": 4.2, "kinetic_energy_and_motion": "Li 59%, O 39%"}, {"frequency_cm-1": 402, "symmetry": "E", "allowed_in": "Raman and infrared", "gruneisen_parameter": 1.39, "slope_cm-1_per_GPa": 6.5, "kinetic_energy_and_motion": "Li 62%, O 33%"}, {"frequency_cm-1": 424, "symmetry": "E", "allowed_in": "Raman and infrared", "gruneisen_parameter": 1.04, "slope_cm-1_per_GPa": 5.1, "kinetic_energy_and_motion": "Li 50%, O 49%"}, {"frequency_cm-1": 425, "symmetry": "B2", "allowed_in": "Raman and infrared", "gruneisen_parameter": 1.28, "slope_cm-1_per_GPa": 6.3, "kinetic_energy_and_motion": "Li 89%"}, {"frequency_cm-1": 429, "symmetry": "B2", "allowed_in": "Raman and infrared", "gruneisen_parameter": 0.53, "slope_cm-1_per_GPa": 2.6, "kinetic_energy_and_motion": "O 82%; bends Si₂O₇ groups"}, {"frequency_cm-1": 443, "symmetry": "E", "allowed_in": "Raman and infrared", "gruneisen_parameter": 0.64, "slope_cm-1_per_GPa": 3.3, "kinetic_energy_and_motion": "Li 48%, O 39%"}, {"frequency_cm-1": 465, "symmetry": "E", "allowed_in": "Raman and infrared", "gruneisen_parameter": 1.73, "slope_cm-1_per_GPa": 9.3, "kinetic_energy_and_motion": "Li 54%, O 36%"}, {"frequency_cm-1": 472, "symmetry": "A1", "allowed_in": "Raman", "gruneisen_parameter": 1.42, "slope_cm-1_per_GPa": 7.8, "kinetic_energy_and_motion": "Li 61%, O 38%"}, {"frequency_cm-1": 476, "symmetry": "A2", "allowed_in": "neither Raman nor infrared", "gruneisen_parameter": 0.86, "slope_cm-1_per_GPa": 4.8, "kinetic_energy_and_motion": "Li 71%, O 22%"}, {"frequency_cm-1": 477, "symmetry": "B1", "allowed_in": "Raman", "gruneisen_parameter": 1.68, "slope_cm-1_per_GPa": 9.3, "kinetic_energy_and_motion": "Li 91%"}, {"frequency_cm-1": 482, "symmetry": "A1", "allowed_in": "Raman", "gruneisen_parameter": 0.94, "slope_cm-1_per_GPa": 5.3, "kinetic_energy_and_motion": "O 54%, Li 45%"}, {"frequency_cm-1": 492, "symmetry": "B2", "allowed_in": "Raman and infrared", "gruneisen_parameter": 1.3, "slope_cm-1_per_GPa": 7.4, "kinetic_energy_and_motion": "Li 87%"}, {"frequency_cm-1": 494, "symmetry": "B1", "allowed_in": "Raman", "gruneisen_parameter": 0.64, "slope_cm-1_per_GPa": 3.7, "kinetic_energy_and_motion": "O 73%, Si 20%; bends Si₂O₇ groups"}, {"frequency_cm-1": 497, "symmetry": "E", "allowed_in": "Raman and infrared", "gruneisen_parameter": 0.51, "slope_cm-1_per_GPa": 3.0, "kinetic_energy_and_motion": "O 53%, Si 31%, Li 16%; bends Si₂O₇ groups"}, {"frequency_cm-1": 518, "symmetry": "A2", "allowed_in": "neither Raman nor infrared", "gruneisen_parameter": 0.75, "slope_cm-1_per_GPa": 4.5, "kinetic_energy_and_motion": "O 47%, Li 41%; bends Si₂O₇ groups"}, {"frequency_cm-1": 537, "symmetry": "A1", "allowed_in": "Raman", "gruneisen_parameter": 0.45, "slope_cm-1_per_GPa": 2.8, "kinetic_energy_and_motion": "O 41%, Li 41%, Si 19%; bends Si₂O₇ groups"}, {"frequency_cm-1": 551, "symmetry": "E", "allowed_in": "Raman and infrared", "gruneisen_parameter": 1.24, "slope_cm-1_per_GPa": 8.0, "kinetic_energy_and_motion": "Li 51%, O 39%"}, {"frequency_cm-1": 576, "symmetry": "B2", "allowed_in": "Raman and infrared", "gruneisen_parameter": 0.6, "slope_cm-1_per_GPa": 4.0, "kinetic_energy_and_motion": "O 70%, Li 19%; bends Si₂O₇ groups"}, {"frequency_cm-1": 578, "symmetry": "B1", "allowed_in": "Raman", "gruneisen_parameter": 1.44, "slope_cm-1_per_GPa": 9.6, "kinetic_energy_and_motion": "Li 95%"}, {"frequency_cm-1": 600, "symmetry": "B2", "allowed_in": "Raman and infrared", "gruneisen_parameter": 0.97, "slope_cm-1_per_GPa": 6.8, "kinetic_energy_and_motion": "Li 71%, O 21%"}, {"frequency_cm-1": 608, "symmetry": "E", "allowed_in": "Raman and infrared", "gruneisen_parameter": 1.04, "slope_cm-1_per_GPa": 7.3, "kinetic_energy_and_motion": "Li 83%"}, {"frequency_cm-1": 610, "symmetry": "A2", "allowed_in": "neither Raman nor infrared", "gruneisen_parameter": 1.62, "slope_cm-1_per_GPa": 11.5, "kinetic_energy_and_motion": "Li 82%, O 17%"}, {"frequency_cm-1": 632, "symmetry": "E", "allowed_in": "Raman and infrared", "gruneisen_parameter": 0.81, "slope_cm-1_per_GPa": 6.0, "kinetic_energy_and_motion": "Li 46%, O 45%"}, {"frequency_cm-1": 641, "symmetry": "A1", "allowed_in": "Raman", "gruneisen_parameter": 1.24, "slope_cm-1_per_GPa": 9.2, "kinetic_energy_and_motion": "Li 70%, O 26%"}, {"frequency_cm-1": 669, "symmetry": "A1", "allowed_in": "Raman", "gruneisen_parameter": 0.43, "slope_cm-1_per_GPa": 3.4, "kinetic_energy_and_motion": "Si 50%, O 42%; stretches Si–O symmetrically"}, {"frequency_cm-1": 683, "symmetry": "B2", "allowed_in": "Raman and infrared", "gruneisen_parameter": 0.62, "slope_cm-1_per_GPa": 4.9, "kinetic_energy_and_motion": "Si 48%, O 36%, Li 15%; stretches Si–O symmetrically"}, {"frequency_cm-1": 862, "symmetry": "E", "allowed_in": "Raman and infrared", "gruneisen_parameter": 0.68, "slope_cm-1_per_GPa": 6.8, "kinetic_energy_and_motion": "O 79%, Si 21%; stretches Si–O"}, {"frequency_cm-1": 892, "symmetry": "E", "allowed_in": "Raman and infrared", "gruneisen_parameter": 0.55, "slope_cm-1_per_GPa": 5.7, "kinetic_energy_and_motion": "O 81%; stretches Si–O antisymmetrically"}, {"frequency_cm-1": 897, "symmetry": "A1", "allowed_in": "Raman", "gruneisen_parameter": 0.52, "slope_cm-1_per_GPa": 5.5, "kinetic_energy_and_motion": "O 74%, Si 26%; stretches Si–O"}, {"frequency_cm-1": 900, "symmetry": "B2", "allowed_in": "Raman and infrared", "gruneisen_parameter": 0.53, "slope_cm-1_per_GPa": 5.6, "kinetic_energy_and_motion": "O 73%, Si 25%; stretches Si–O"}, {"frequency_cm-1": 963, "symmetry": "E", "allowed_in": "Raman and infrared", "gruneisen_parameter": 0.58, "slope_cm-1_per_GPa": 6.5, "kinetic_energy_and_motion": "O 63%, Si 37%; stretches Si–O antisymmetrically"}, {"frequency_cm-1": 969, "symmetry": "B1", "allowed_in": "Raman", "gruneisen_parameter": 0.58, "slope_cm-1_per_GPa": 6.5, "kinetic_energy_and_motion": "O 60%, Si 40%; stretches Si–O antisymmetrically"}, {"frequency_cm-1": 980, "symmetry": "E", "allowed_in": "Raman and infrared", "gruneisen_parameter": 0.56, "slope_cm-1_per_GPa": 6.4, "kinetic_energy_and_motion": "O 58%, Si 41%; stretches Si–O antisymmetrically"}, {"frequency_cm-1": 1007, "symmetry": "A1", "allowed_in": "Raman", "gruneisen_parameter": 0.55, "slope_cm-1_per_GPa": 6.4, "kinetic_energy_and_motion": "O 64%, Si 35%; stretches Si–O"}, {"frequency_cm-1": 1009, "symmetry": "B2", "allowed_in": "Raman and infrared", "gruneisen_parameter": 0.58, "slope_cm-1_per_GPa": 6.8, "kinetic_energy_and_motion": "O 61%, Si 37%; stretches Si–O antisymmetrically"}, {"frequency_cm-1": 1065, "symmetry": "A2", "allowed_in": "neither Raman nor infrared", "gruneisen_parameter": 0.52, "slope_cm-1_per_GPa": 6.5, "kinetic_energy_and_motion": "O 59%, Si 40%; stretches Si–O antisymmetrically"}], "bulk_modulus_GPa": 86, "percent_change_of_axes_for_1_percent_of_volume": {"a": 0.26, "c": 0.48}}, "ground_state": {"method": "r²SCAN", "program": "dft", "energy_above_hull_meV_per_atom": 16, "magnetic_order": "none"}, "notes_on_the_results": {"notes": ["A separate calculation of its harmonic spectrum, by frozen waves, found no imaginary mode at its own wavevectors."]}, "run_times": {"this_property": ["r²SCAN relaxation in a fixed cell, 5 runs (30 atoms, 128 k-points): from 13 s (2 steps) to 22 s (5 steps) on 16 vCPUs (AMD EPYC), summing to 91 s.", "r²SCAN DFPT Γ-point phonons with their ground state, 3 runs (30 atoms, 45 k-points): 51 to 97 s each on 16 vCPUs (Intel Xeon), summing to 3.5 min.", "Together these used 81 vCPU-minutes."]}}